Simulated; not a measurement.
{"formula": "TiVC", "space_group": "I-42d", "property": "electric field gradients and quadrupole couplings", "method": {"name": "r²SCAN", "program": "dft", "known_error": "In our tests on 74 crystals, 83 quadrupole couplings of various elements lay typically 10% from the measured ones, and within 25% four times in five, though small ones can be far off."}, "notes": ["The gradients are for atoms at rest. Vzz is the tensor's principal value of largest size. A coupling is the size of eQVzz/h, for the isotope's tabulated quadrupole moment Q (Stone, IAEA, INDC(NDS)-0833, 2021)."], "caution": "Some of these results are doubtful; see the notes after them.", "values": {"sites": {"Ti": {"Vzz_1e21_V_per_m2": 7.22, "asymmetry": 0.86, "isotope": "49Ti", "quadrupole_coupling_size_MHz": 43.1, "highest_NQR_line_MHz": 8.51}, "V": {"Vzz_1e21_V_per_m2": 8.33, "asymmetry": 0.78, "Vzz_axis": "at right angles to c", "isotope": "51V", "quadrupole_coupling_size_MHz": 10.5, "highest_NQR_line_MHz": 2.1}, "C": {"Vzz_1e21_V_per_m2": 0.36, "asymmetry": 0.35}}}, "structure": {"cell": {"a": 6.899, "c": 6.049}, "sites": [["Ti", "8d", 0.0417, 0.25, 0.125], ["V", "8d", 0.4463, 0.25, 0.125], ["C", "8d", 0.7381, 0.25, 0.125]], "relaxed_in": "r²SCAN", "starting_structure": "a calculated one from the Alexandria database"}, "ground_state": {"method": "r²SCAN", "program": "dft", "energy_above_hull_meV_per_atom": 69, "magnetic_order": "none"}, "notes_on_the_results": {"notes": ["By Löwdin's projections, V's d orbitals hold 3.85 electrons, and dxy + dx²−y² − (dxz + dyz)/2 − dz² is +0.05, with z along the axis of Vzz. These counts move charge from anions to cations, so they compare only between sites with like neighbours, and to about 0.03 electron. A positive imbalance makes Vzz more positive, but uneven p orbitals, which aren't counted, often outweigh it.", "At Ti and C, a coarser mesh of k-points may change the gradient by up to a quarter, or by 0.04 × 10²¹ V/m² where it is small.", "Where the asymmetry is near 1, Vzz's sign and axis say little."]}, "run_times": {"this_property": ["r²SCAN single point with electric field gradients (12 atoms, 11×11×11 k-mesh): 12 s on 16 vCPUs (AMD EPYC).", "r²SCAN single point with electric field gradients (12 atoms, 9×9×9 k-mesh): 23 s on 4 vCPUs (AMD EPYC).", "r²SCAN single point (12 atoms, 9×9×9 k-mesh): 36 s on 4 vCPUs (AMD EPYC).", "Together these used 7.1 vCPU-minutes."]}}